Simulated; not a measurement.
{"property": "core-level binding energies and their shifts (XPS)", "surface": "amorphous InGaZnO₄ with 6.9 OH per nm²", "species": "B2H6 (diborane), after a reaction on the surface. It is split into B2H5 (bonded to the surface's O) and H (bonded to the surface's Ga). Within the adsorbate 1 B–H bond opened. Within the slab 1 Ga–O bond opened.", "structure_from": "r²SCAN+rVV10 in our DFT code relaxed it, after a search with a learned potential. That search was for the whole adsorbate and met this product on the way, so other products may lie lower, and the barrier to it wasn't calculated. In that functional it lies at -1.45 eV from the clean slab and the free adsorbate.", "series": ["Core levels of the products of the adsorption of B2H6 on hydroxylated amorphous oxides, changing the oxide"], "slab": "The slab was cut from a glass that the learned potential PET-MAD-S 1.6 quenched from the melt, and that r²SCAN+rVV10 relaxed to zero stress. Its lower part is held, and carries three split water molecules. That potential placed the water, and annealed the slab, and r²SCAN+rVV10 then chose among several forms. Here its cell has 55 O, 12 Zn, 12 In, 12 Ga, 20 H and 2 B in all, on 1.16 nm², which makes 0.86 of the added species per nm². This is one patch of 1.2 nm² of one glass, whose sites differ from each other and from other patches'. The clean face is metastable, as a rearranged form of a slab of 105 atoms lies about 0.4 eV lower in r²SCAN+rVV10.", "definition": "A binding energy is the energy that takes one electron out of that atom's core shell, with the other electrons relaxed and the nuclei held, as in the main line of an X-ray photoelectron spectrum (XPS). It counts from the clean face's vacuum level, with the substrate's own lines held where they are on the clean face, as spectra are aligned in practice. A measured spectrum counts from the sample's Fermi level, and so lies several eV lower, so it's the distances between the lines here, the substrate's included, that compare with one. A shift is this line less the other, so that a positive one is a higher binding energy. Its initial-state part is the change in the depth of the shell's Kohn–Sham level without a hole, and its final-state part is the rest, which is negative where the hole is better screened. Satellites, multiplets and vibrations are left out.", "method": "Plane-wave PAW DFT in VASP 6.6.1, in r²SCAN, HSE06 and PBEsol, all on that one structure, with a cutoff of 450 eV, real-space projectors, Gaussian smearing of 0.05 eV, the Γ point, and the Coulomb kernel cut off across the vacuum. The PAW files are O, Zn, In_d, Ga_d, H and B. Each energy is the difference of two self-consistent total energies, with and without the hole (ΔSCF). The hole is spherical and has no spin, and the rest of the core is frozen. The runs have no spin. The electron leaves the slab. Our own classical correction turns the thin slab, with a hole in every cell, into a thick solid with one hole. It treats the hole as a charge in a layered dielectric (after Komsa and Pasquarello, Phys. Rev. Lett. 110, 095505, 2013), whose permittivity is the slab's own answer to a field in r²SCAN. With a hole the bands' fillings are held, with few or no empty bands, so VASP's warnings of too few bands and of their order are expected. The energy is minimised until a step gains under 3 meV, or for at most 16 steps (twice, if those still gain over 30), in PBEsol from the ground state's orbitals, and then in each other functional from the last one's. That aims at the state which grows out of the ground state, though where the hole pulls an empty level down, electrons can drift into it. Charges are Bader's, from critic2, and count the hole's own. They're only a rough guide to a shift, since a hole makes its atom's basin swell, and the border between two atoms of one element moves easily. So a species' gain of Bader electrons overstates what the hole draws from the slab, most of all where its atom is bonded to the surface. A bond here is a distance within about 0.4 Å of the sum of two covalent radii.", "scale": "The calculation gives only differences, so each functional is made to match one measured line of each element, which no shift depends on: B 1s at 199.98 eV in BCl3 gas (as given by Beach, 1985); O 1s at 539.9 eV in H2O gas (as given by Ozaki et al., 2016); Ga 2p3/2 at 1116.4 eV from the Fermi level in gallium (as given by the X-Ray Data Booklet), with HSE06 made to match r²SCAN on GaMe3 gas instead; In 3d5/2 at 443.9 eV from the Fermi level in indium (as given by the X-Ray Data Booklet), with HSE06 made to match r²SCAN on InMe3 gas instead; Zn 2p3/2 at 1021.8 eV from the Fermi level in zinc (as given by the X-Ray Data Booklet), with HSE06 made to match r²SCAN on ZnMe2 gas instead. ", "known_errors": "Our lab check was on OH, water and small molecules on oxides, half of them on TiO₂. r²SCAN missed 14 measured shifts between two lines of one element in one sample by 0.30 eV on average, or 11% of their mean size (HSE06 by 0.31 eV and PBEsol by 0.29 eV), and by 1.1 at most, and had the right sign in 14 of the 14 of 0.2 eV or more. It missed 4 distances between lines of unlike elements by 0.34 eV on average, or 0.16% (HSE06 by 0.26 eV and PBEsol by 0.53 eV), and by 0.5 at most. That met our own marks. It had no case like this one, with such a species on this sort of substrate, so these values' errors may be larger. The scale of Ga, In and Zn is set in a metallic crystal, and carries over to other materials less well. On such scales r²SCAN's binding energies of gases were off from measurements by -0.1 to +0.1 eV for Sn, -1.2 to -0.3 eV for Ti, -1.1 to -0.3 eV for Cr, +0.3 to +0.4 eV for Fe and +0.2 to +0.9 eV for Co (at most 0.3%), and no other element was tested. A distance between such a line and another element's has that error too, and shifts between like compounds should be surer. On the molecules by which we chose the PAW files, r²SCAN's shifts differed on average from those of all-electron PySCF, whose whole core relaxes, by 0.10 eV for B (3%; 5 molecules; 0.12 eV in the final-state part alone), 0.03 eV for O (2%; 8 molecules; 0.05 eV in the final-state part alone), 0.04 eV for Ga (2%; 4 molecules; 0.29 eV in the final-state part alone), 0.04 eV for In (2%; 3 molecules; 0.08 eV in the final-state part alone) and 0.14 eV for Zn (6%; 3 molecules; 0.29 eV in the final-state part alone). In tests on a few insulators and semiconductors, a line moved by 0.03 eV on average and 0.16 at most with the holes twice as far apart, at the same coverage (21 holes, in PBEsol); by 0.03 eV on average and 0.10 at most with a thicker slab (9 holes, in PBEsol); by 0.01 eV on average and 0.08 at most with a finer k-mesh (15 holes, in PBEsol); by 0.03 eV on average and 0.13 at most with a cutoff of 600 eV and exact projectors (9 holes, in r²SCAN). Between our thin slabs of one compound, the distance of the substrate's own lines from each other varies by up to about 0.4 eV (0.7 in SrTiO₃). No shift of a surface species from a free molecule was checked against measurements, and such a one also has the error of the face's vacuum level. The lines are for this coverage, and include the field of the species in the other cells. In three PBEsol tests outside metals, a quarter of the coverage moved a line by 0.14 to 0.37 eV, or 14 to 27% of the species' change to the vacuum level. A line also depends on its structure: bonds 0.02 Å shorter moved one molecule's Hf 4f by 0.22 eV.", "substrate": {"about": "Its own lines are of a hole on one atom near the clean slab's middle, which is only 5 Å under its outermost atoms, moved by their initial-state shifts to the mean of that element's atoms there.", "binding_energy_eV": {"In 3d5/2": {"r²SCAN": 448.97, "HSE06": 449.05, "PBEsol": 448.82}, "Ga 2p3/2": {"r²SCAN": 1121.72, "HSE06": 1121.84, "PBEsol": 1121.49}, "Zn 2p3/2": {"r²SCAN": 1025.85, "HSE06": 1025.97, "PBEsol": 1025.75}, "O 1s": {"r²SCAN": 534.55, "HSE06": 534.54, "PBEsol": 534.64}}, "standard_deviation_of_those_atoms'_levels_in_r²SCAN_eV": {"In": 0.35, "Ga": 0.36, "Zn": 0.21, "O": 0.43}, "electronic_permittivity_in_the_slab's_middle_in_r²SCAN": 4.0, "change_of_the_vacuum_level_from_the_clean_face's_in_r²SCAN_eV": 0.08}, "lines": [{"line": "B 1s", "atom": "B1", "which_is": "B in B2H5, bonded to 3 H and B, and to O of the surface", "atoms_like_it_with_itself": 1, "bond_lengths_ang": {"H": [1.2, 1.38, 1.41], "B": [1.79], "surface O": [1.36]}, "height_over_the_clean_face's_outermost_heavy_atom_ang": 0.9, "binding_energy_eV": {"r²SCAN": 196.63, "HSE06": 196.61, "PBEsol": 196.64}, "shifts": [{"from": "free B2H6's B bonded to 4 H and B", "eV": {"r²SCAN": -0.17, "HSE06": -0.03, "PBEsol": -0.37}, "initial-state_part_in_r²SCAN_eV": 1.19, "final-state_part_in_r²SCAN_eV": -1.36}], "in_r²SCAN": {"bader_charge_without_and_with_the_hole_e": [2.04, 0.75], "species'_gain_of_bader_electrons_with_the_hole": 0.52, "correction_for_the_hole's_images_already_included_eV": 3.01}}, {"line": "B 1s", "atom": "B2", "which_is": "B in B2H5, bonded to 4 H and B", "atoms_like_it_with_itself": 1, "bond_lengths_ang": {"H": [1.19, 1.2, 1.27, 1.28], "B": [1.79]}, "height_over_the_clean_face's_outermost_heavy_atom_ang": 1.6, "binding_energy_eV": {"r²SCAN": 194.73, "HSE06": 194.65, "PBEsol": 194.84}, "shifts": [{"from": "free B2H6's B bonded to 4 H and B", "eV": {"r²SCAN": -2.08, "HSE06": -2.0, "PBEsol": -2.17}, "initial-state_part_in_r²SCAN_eV": -0.55, "final-state_part_in_r²SCAN_eV": -1.53}], "in_r²SCAN": {"bader_charge_without_and_with_the_hole_e": [1.79, -0.12], "species'_gain_of_bader_electrons_with_the_hole": 0.19, "correction_for_the_hole's_images_already_included_eV": 3.09}}, {"line": "O 1s", "atom": "O3", "which_is": "surface O bonded to Zn and Ga, and to B of the species", "atoms_like_it_with_itself": 1, "bond_lengths_ang": {"Zn": [1.94], "Ga": [2.03], "species B": [1.36]}, "height_over_the_clean_face's_outermost_heavy_atom_ang": -0.5, "binding_energy_eV": {"r²SCAN": 536.48, "HSE06": 536.46, "PBEsol": 536.55}, "shifts": [{"from": "the substrate's own line", "eV": {"r²SCAN": 1.94, "HSE06": 1.93, "PBEsol": 1.9}, "initial-state_part_in_r²SCAN_eV": 0.88, "final-state_part_in_r²SCAN_eV": 1.06}], "in_r²SCAN": {"bader_charge_without_and_with_the_hole_e": [-1.47, -0.88], "correction_for_the_hole's_images_already_included_eV": 2.86}}, {"line": "Ga 2p3/2", "atom": "Ga4", "which_is": "surface Ga bonded to H and 3 O", "atoms_like_it_with_itself": 1, "bond_lengths_ang": {"H": [1.54], "O": [1.85, 1.88, 1.95]}, "height_over_the_clean_face's_outermost_heavy_atom_ang": -1.0, "binding_energy_eV": {"r²SCAN": 1121.99, "HSE06": 1122.07, "PBEsol": 1121.78}, "shifts": [{"from": "the substrate's own line", "eV": {"r²SCAN": 0.27, "HSE06": 0.22, "PBEsol": 0.29}, "initial-state_part_in_r²SCAN_eV": 0.0, "final-state_part_in_r²SCAN_eV": 0.27}], "in_r²SCAN": {"bader_charge_without_and_with_the_hole_e": [1.65, 2.03], "correction_for_the_hole's_images_already_included_eV": 2.72}}], "agreement_of_the_functionals": {"shifts_whose_sign_they_agree_on": 3, "shifts_whose_sign_they_disagree_on": 0, "other_shifts_within_0.1_eV_of_zero_in_one_or_more": 1, "their_mean_span": "0.15 eV, or 14% of the shifts' mean size"}, "clean_face's_top_atoms'_binding_energies_in_r²SCAN_eV": ["O bonded to H, Ga and In, 2.7 Å deep: 535.99", "O bonded to H, Ga and In, 0.3 Å deep: 537.20", "Ga bonded to 4 O, 2.0 Å deep: 1121.90", "Ga bonded to 4 O, 2.5 Å deep: 1122.23", "O bonded to H and Ga, 0.0 Å deep: 536.09", "O bonded to H and Ga, 0.4 Å deep: 536.46", "O bonded to H and 2 Zn, 1.8 Å deep: 536.45", "O bonded to H, In and Zn, 0.5 Å deep: 535.83", "Ga bonded to 5 O, 1.8 Å deep: 1122.26"], "structure": {"about": "In Å, with z along the outward normal. The atoms with lines are numbered, and the rest of the species and the slab's nearest atoms follow.", "cell_ang": [[10.829, 0.0, 0.0], [0.318, 10.751, 0.0], [0.0, 0.0, 25.0]], "atoms": ["B1 0.00 0.00 0.00", "B2 0.84 1.37 0.79", "O3 -0.34 0.05 -1.32", "Ga4 -3.29 -0.63 -1.83", "H -0.23 -0.94 0.70", "H 1.34 0.34 0.25", "H 1.10 1.33 1.95", "H -0.42 1.12 0.70", "H 1.09 2.32 0.11", "H -3.12 -0.71 -0.30", "O -4.93 -1.25 -2.41", "O -2.87 1.03 -2.61", "Zn -1.08 1.65 -2.12", "O -1.96 -1.75 -2.71", "Ga -0.08 -1.45 -2.66", "H 0.14 -2.63 -0.44", "H -0.63 3.54 -0.54", "H -5.09 -0.93 -3.31", "H 1.98 4.53 -0.56", "H 1.45 0.51 -3.13", "O 0.96 -0.18 -3.62", "O 0.69 -2.53 -1.22", "O 1.45 4.73 -1.34", "O -1.42 3.25 -1.01", "H 3.23 2.06 -1.87", "O 2.66 1.92 -2.64", "Ga -2.62 -3.35 -3.37", "Ga -4.14 2.40 -2.76", "O -3.88 -1.02 -5.18", "O -0.30 2.80 -3.53", "Zn 1.61 3.49 -3.20"]}, "run_times": ["the ground state of a slab in VASP, in PBEsol and then r²SCAN and then HSE06, with its answer to a field (113 atoms): 1,702 s on 16 vCPUs (AMD EPYC).", "a core hole of a slab in VASP, in PBEsol and then r²SCAN and then HSE06, 4 runs (113 atoms): 918 to 1,386 s each on 16 vCPUs (AMD EPYC, Intel Xeon)."]}